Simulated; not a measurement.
{"formula": "Ag2CuGeS4", "space_group": "Pmn2_1", "property": "band gap", "method": {"name": "HSE06, without phonons or spin–orbit coupling", "program": "dft", "known_error": "In our tests HSE06 closed several narrow gaps, of up to 0.3 eV, and an optical one of 0.75 eV. A zero can also be false where the real crystal has a lower symmetry."}, "notes": ["The calculation keeps the crystal's symmetry, so it could miss a gap that needs orbitals or charges to order, or atoms to pair."], "values": {"band_gap_eV": 0.0}, "structure": {"cell": {"a": 7.336, "b": 6.99, "c": 6.459}, "sites": [["Ag", "4b", 0.2381, 0.1711, 0], ["Cu", "2a", 0, 0.353, 0.4853], ["Ge", "2a", 0, 0.6665, 0.9913], ["S", "2a", 0, 0.3795, 0.8375], ["S", "2a", 0, 0.6474, 0.3384], ["S", "4b", 0.2489, 0.1766, 0.3909]], "relaxed_in": "r²SCAN", "starting_structure": "a calculated one from the Open Quantum Materials Database"}, "ground_state": {"method": "r²SCAN", "program": "dft", "energy_above_hull_meV_per_atom": 30, "band_gap_eV": 0.0, "magnetic_order": "none"}, "run_times": {"this_property": ["HSE06 single point with band energies (16 atoms, 54 k-points, bands at 11 k-points): 66 s on 16 vCPUs (AMD EPYC).", "HSE06 single point (16 atoms, 54 k-points): 39 s on 16 vCPUs (AMD EPYC).", "Together these used 28 vCPU-minutes."]}}